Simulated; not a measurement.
{"formula": "MnO2", "space_group": "C2/m", "property": "quasiparticle band gap", "method": {"name": "G₀W₀ from r²SCAN, without phonons or spin–orbit coupling, but for the values that name the coupling", "program": "VASP 6.6.1", "known_error": "In our tests on 16 magnetic insulators of 3d metals, G₀W₀ from r²SCAN missed the measured gap, mostly an optical one, by 0.35 eV on average and by 1.1 at worst, and was usually too narrow."}, "notes": ["The d orbitals of Mn are filled as in the ground state, but neither r²SCAN nor G₀W₀ has a U.", "The least direct gap is taken within one spin.", "VASP gives the quasiparticle levels, in the ground state's magnetic order, and our own scripts extrapolate them in k-points and basis and interpolate them between k-points.", "Coordinates of k are in the reciprocal axes of the conventional cell.", "The remaining notes are on the crystal's structure and ground state.", "r²SCAN+U can choose the wrong magnetic order, or give one to a crystal that really has none."], "caution": "Some of these results are doubtful; see the notes after them.", "structure": {"cell": {"a": 13.619, "b": 2.87, "c": 4.467, "beta": 92.57}, "sites": [["Mn", "2a", 0, 0, 0], ["Mn", "4i", 0.3412, 0, 0.4788], ["O", "4i", 0.0994, 0, 0.3104], ["O", "4i", 0.2281, 0, 0.7148], ["O", "4i", 0.4378, 0, 0.1873]], "relaxed_in": "r²SCAN+U (U = 1.7 eV on Mn)", "starting_structure": "a calculated one from the Materials Project"}, "values": {"band_gap_eV": 1.51, "gap_type": "indirect", "valence_top_at": "zone-boundary point k = (1, 0, −0.5)", "conduction_bottom_at": "zone-boundary point k = (0, 0, 0.5)", "least_direct_gap_eV": 1.77, "least_direct_gap_at": "near k = (0.56, 0, −0.44)", "numerical_error_eV": 0.09, "band_gap_with_spin_orbit_eV": 1.51, "band_gap_in_r²SCAN_eV": 0.79, "distance_between_the_two_spins'_valence_tops_eV": 0.42, "distance_between_the_two_spins'_conduction_bottoms_eV": 0.2, "quasiparticle_weight_at_valence_top": 0.69, "quasiparticle_weight_at_conduction_bottom": 0.7}, "measured": ["Measured on MnO2 (β): band gap 0.26 eV (thermal gap from intrinsic conduction, intrinsic conductivity vs temperature).", "Measured on MnO2 (pyrolusite, P42/mnm): band gap 0.25 eV.", "Measured on MnO2 (P42/mnm): band gap 0.26 eV (powder).", "Measured on MnO2 (β, P42/mnm): band gap 0.26 eV."], "ground_state": {"method": "r²SCAN+U", "program": "our DFT code", "energy_above_hull_meV_per_atom": 0, "band_gap_eV": 1.16, "magnetic_order": "ferrimagnetic"}, "notes_on_the_results": {"notes": ["Both edges belong to the majority spin.", "The valence top of the majority spin lies 0.42 eV above the other spin's, and the conduction bottom of the majority spin lies 0.20 eV below the other spin's. The two bottoms lie 0.31 eV apart in r²SCAN+U and 0.19 eV apart in r²SCAN.", "By their charge within the atoms' spheres, the states at the top are 50% O p and 38% Mn d, and those at the bottom 75% Mn d and 11% O p. Those at the other spin's bottom are 80% Mn d. In these runs r²SCAN's own gap is 0.79 eV. The electrons' permittivity ε∞, in the RPA on r²SCAN's orbitals, is 8.3 on the finest mesh, and 8.7 on the one before. The quasiparticles' weights Z are 0.69 at the top and 0.70 at the bottom.", "Convergence: meshes of 6 and 32 k-points, with the screening and the empty bands cut off at 100 eV, put the two edge states 1.72 eV apart. Extrapolating the mesh changes that by 0.00 eV, and extrapolating the basis by −0.22 eV. These steps are numerical, and only their sum is G₀W₀'s gap. The basis's effect was found on a coarse mesh, with cutoffs of up to 400 eV, and carried to these states by a fit on their orbitals. The gap's numerical error is about ±0.09 eV, mostly from the basis. The error of the conduction bottoms' distance is about ±0.09 eV.", "With spin–orbit coupling and the spins along c, the gap is 1.51 eV and the two spins' conduction bottoms lie 0.20 eV apart. The shifts are those of like states in PBEsol+U, at the edges' k-points and others near them in energy. They are found in a fixed potential, so any reordering of the d orbitals is left out. Self-consistent r²SCAN+U was tried first, but didn't finish, or didn't reach this state or find its like levels."]}, "run_times": {"this_property": ["Our DFT code, r²SCAN+U single point with band energies (9 atoms, 450 k-points, bands at 10 k-points, spin-polarised): 9 s on 16 vCPUs (AMD EPYC)."]}}